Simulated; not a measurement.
{"formula": "NaPuSn2Cl8", "space_group": "P-1", "property": "band gap", "method": {"name": "HSE06, without phonons or spin–orbit coupling", "program": "dft", "known_error": "We have no test on such magnets, and in our tests on four magnetic dioxides of actinides HSE06 missed the measured gap by 0.3 eV on average."}, "notes": ["The least direct gap is taken within one spin.", "Spin–orbit coupling, which is left out, splits a partly filled f shell, and may change this gap markedly.", "Coordinates of k are in the reciprocal axes of the conventional cell.", "The remaining notes are on the crystal's structure and ground state.", "A partly filled 5f shell has several states in r²SCAN, and a calculation can end in one that is up to 0.1 eV per atom above the lowest, with another gap and another ranking of the magnetic orders.", "r²SCAN puts the filled 5f levels of plutonium too high and the empty ones too low, so the real gap may be much wider than r²SCAN's, as it was by 1.5 to 2 eV in our tests of three dioxides.", "r²SCAN+rVV10 can choose the wrong magnetic order, or give one to a crystal that really has none."], "caution": "The crystal's structure or ground state is in some doubt; see the notes after the results.", "structure": {"cell": {"a": 5.935, "b": 6.584, "c": 8.761, "alpha": 90.19, "beta": 88.84, "gamma": 90.11}, "sites": [["Na", "1a", 0, 0, 0], ["Pu", "1b", 0, 0, 0.5], ["Sn", "2i", 0.4653, 0.4966, 0.7628], ["Cl", "2i", 0.2087, 0.8117, 0.2546], ["Cl", "2i", 0.265, 0.8906, 0.7383], ["Cl", "2i", 0.2499, 0.3404, 0.4553], ["Cl", "2i", 0.2682, 0.3371, 0.0454]], "relaxed_in": "r²SCAN+rVV10", "starting_structure": "a calculated one from the Alexandria database"}, "values": {"band_gap_eV": 3.3, "gap_type": "indirect, but nearly direct", "valence_top_at": "zone-boundary point k = (0, 0, 0.5)", "conduction_bottom_at": "zone-boundary point k = (0.5, −0.5, 0.5)", "least_direct_gap_eV": 3.32, "least_direct_gap_at": "zone-boundary point k = (0, 0, 0.5)", "band_gap_with_spin_orbit_eV": null}, "ground_state": {"method": "r²SCAN+rVV10", "program": "dft", "energy_above_hull_meV_per_atom": 58, "band_gap_eV": 1.1, "band_gap_with_spin_orbit_eV": 0.93, "magnetic_order": "ferromagnetic", "kind_of_order_is_decided_in_this_method": false}, "notes_on_the_results": {"notes": ["Both edges belong to the majority spin.", "HSE06 with spin–orbit coupling isn't set up here for magnets. The change that the coupling makes in r²SCAN+rVV10 would leave a gap of 3.12 eV, but what it does to this partly filled shell there needn't hold in HSE06.", "The remaining notes are on the crystal's structure and ground state.", "The ground state's moments on plutonium are the spins alone, without the orbital moments that spin–orbit coupling brings. The real moments on plutonium, and their order, may be quite different, or they may vanish.", "The magnetic order is undecided, since the lowest states are too close to rank with confidence.", "A run with spin–orbit coupling can settle in several states, so it was started both afresh and from the saved density of a run without the coupling. The start from the density gives the values with the coupling, since it ended 41 meV per Pu atom below the fresh start, which had a gap of 0.81 eV. These starts can't rule out a still lower state. Each run that read the density was on the DFT code, and its time includes a repeat of the run that saved it."]}, "run_times": {"this_property": ["HSE06 single point with band energies, 2 runs (12 atoms, 24 k-points, bands at 5 k-points, spin-polarised): 7.9 to 14 min each on 16 vCPUs (Intel Xeon).", "PBEsol+U single point, 2 runs (12 atoms, 8 k-points, spin-polarised): 23 to 38 s each on 4 vCPUs (Intel Xeon).", "PBEsol+U search for the lowest filling of the orbitals (12 atoms, 8 k-points, spin-polarised, light settings): 65 s on 4 vCPUs (Intel Xeon).", "Together these used 6.0 vCPU-hours."]}}